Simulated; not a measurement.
{"title": "SiH₃(g) + Cl* → SiH₃Cl(g), at a surface Ge atom next to Ge on Cl-covered Si(001)-2×1", "sort": "abstraction by a radical", "process": "epitaxy on Si from the vapour, or its doping, pretreatment or contamination", "equation": "SiH₃(g) + Cl* → SiH₃Cl(g)", "surface": "Cl-covered Si(001)-2×1: rows of dimers, eight to a cell. Each dangling bond bears Cl. The site is the two atoms of one dimer (Ge and Ge), which each bear Cl. The step takes place at the first of those two atoms. In the equation, * marks a group on the surface.", "molecules": ["the silyl radical"], "series": [{"series": "abstraction by a radical, as the reaction changes (crystal: Si; face: (001)-2×1; cover of the other sites: Cl; at a surface Ge atom next to Ge)", "what_changes": "the reaction", "here": "SiH₃(g) + Cl* → SiH₃Cl(g)"}, {"series": "abstraction by a radical, as the site's atoms change (reaction: SiH₃(g) + Cl* → SiH₃Cl(g); crystal: Si; face: (001)-2×1; cover of the other sites: Cl)", "what_changes": "the site's atoms", "here": "at a surface Ge atom next to Ge"}], "method": {"slab": "The slab has 7 atomic layers, and was built at the bulk's r²SCAN+rVV10 lattice constants. Its lowest two layers are held, as is the underside's ending of H. The top's reconstruction and cover were chosen, and weren't tested against others. For this record DFT relaxed all but the 64 held atoms of the slab's 160 (Ge₂Si₁₁₀H₃₂Cl₁₆), in a periodic cell of 15.37 by 15.37 Å at 90° (2.36 nm²) that is 30 Å high.", "dft": "Plane-wave PAW DFT in our DFT code, with a cutoff of 510 eV (around which the plane waves fade out), the single k-point (0.25, 0.25), Gaussian smearing of 0.02 eV and a dipole correction. Each gas is one molecule in a box, at the same cutoff. Structures were converged on r²SCAN+rVV10's own forces, to 0.03 eV/Å unless a doubt says otherwise, by our optimiser, in which a learned potential only chooses the next point. Each energy is then a single point with a search for lower electronic states, magnetic ones included. The values in HSE06-D3(BJ), rev-vdW-DF2 and RPBE are such single points on r²SCAN+rVV10's structures, and not those methods' own minima or saddles. RPBE has no dispersion term, so can put a state that dispersion binds, as it does a large adsorbed molecule, far too high. The values on a finer k-mesh are single points on the same structures. VASP 6.6.1 repeated r²SCAN+rVV10's single points, with its own PAW datasets and a cutoff of 600 eV.", "search": "Paths were searched with the potential PET-MAD (PET-MAD-S 1.6, learned from r²SCAN without spin), with D3(BJ) added. From 1 choice of reacting atoms it relaxed 112 poses with the bonds half made, tried to climb from 16 of them to saddles, and drove the bonds from 10 other starts, and found 21 paths, repeats included. 4 of the lowest paths were then tried in DFT. The record gives one that runs downhill from the gas if there is one, and otherwise the lowest, preferring those without side reactions. Each saddle has a negative curvature in DFT, and was followed down on both sides. A lower path, or another reaction altogether, may exist. Any barrier between the gas and the path's start wasn't searched for in DFT.", "clusters": "A value “on a cluster” is the slab's in HSE06-D3(BJ), plus the named method's less HSE06-D3(BJ)'s on H12ClGe2Si3, which is cut from each structure around the reacting atoms, with H on its 9 cut bonds. A gas is its own cluster. Those runs are our DFT code's, all-electron and scalar-relativistic, with the functionals in x2c-TZVPPall with added diffuse functions, and with no counterpoise correction. CCSD(T) is on restricted Hartree–Fock orbitals, with a frozen core and frozen natural orbitals, in x2c-TZVPPall, and MP2 adds the step to x2c-QZVPPall with diffuse functions, without extrapolating. Whatever the cluster leaves out, such as most of a molecule's binding by dispersion, stays the hybrid's. As a test of the cut, the change from r²SCAN+rVV10 to HSE06-D3(BJ) in the reaction energy differs by 0.01 eV between cluster and slab, or 1% of that value.", "zero_point_terms": "They are harmonic, from the vibrations of 9 atoms at and around the reacting bonds, with all the others held. Each is for r²SCAN+rVV10's own states, and needn't suit a method whose value is between others.", "warnings": "The optimiser's points go through the program's interface for dynamics, which can warn of a trajectory's energy whenever the search jumps to an unrelated structure. A real change of electronic state at a given structure shows against its single point, and is then listed as a doubt."}, "known_errors": ["This sort of step missed our check against measurements. Against 3 measured activation energies for an H atom to take hydrogen from silicon or diamond, with zero-point terms added and the lowest of our mechanisms for each, r²SCAN+rVV10 was off by 0.15 eV on average (131% of their mean size), and too low in each. Most of that error is diamond's, as silicon has almost no barrier.", "In 94 random steps of this kind, a second search with two to four times the tries found a path more than 0.1 eV lower, or one with no barrier, in 6, where barriers averaged 1.0 eV. Six slower ones hadn't ended, and neither search can find a mechanism that wasn't among its routes.", "On our structures, mostly of non-metals, VASP's single points repeated 133 of r²SCAN+rVV10's barriers to 0.008 eV on average (1% of their mean size), and 159 reaction energies to 0.012 eV (1%). A finer k-mesh moved such values by under 0.01 eV on average (under 1%), and by 0.17 eV at most.", "Energies are electronic ones, extrapolated to no smearing, with no zero-point, thermal or entropy terms and no spin–orbit coupling. They hold for this slab and coverage, and the slab's size wasn't varied for this case."], "doubts": ["Some of these results are doubtful; see the notes after them."], "reacting_bonds": {"site_and_mechanism": "the radical bonds to the Cl atom", "bonds_to_form": ["Si161–Cl159"], "bonds_to_break": ["Ge11–Cl159"]}, "outcome": "One saddle was found on the path. The path's largest rise is from the path's end to the products apart.", "values": [{"quantity": "barrier", "definition": "The energy of the saddle less that of intermediate 1.", "eV": {"r²SCAN+rVV10": 0.0, "CCSD(T) on a cluster": 0.03, "HSE06-D3(BJ)": 0.0, "rev-vdW-DF2": -0.02, "RPBE": 0.0, "ωB97M-V on a cluster": 0.02, "r²SCAN+rVV10 on a finer k-mesh": 0.0, "r²SCAN+rVV10 in VASP": 0.0}, "agreement": "The slab's 3 methods with dispersion span 0.02 eV.", "zero_point_term_to_add_eV": {"r²SCAN+rVV10": 0.0}}, {"quantity": "saddle's energy from the gas", "definition": "The energy of the saddle less that of the reactants apart. It's negative where the saddle lies below the gas's level.", "eV": {"r²SCAN+rVV10": -0.15, "CCSD(T) on a cluster": -0.11, "HSE06-D3(BJ)": -0.19, "rev-vdW-DF2": -0.22, "RPBE": 0.06, "ωB97M-V on a cluster": -0.12, "r²SCAN+rVV10 on a finer k-mesh": -0.15, "r²SCAN+rVV10 in VASP": -0.16}, "agreement": "The slab's 3 methods with dispersion agree on the sign, and span 0.07 eV, or 47% of r²SCAN+rVV10's value. RPBE, without dispersion, has the opposite sign to r²SCAN+rVV10.", "zero_point_term_to_add_eV": {"r²SCAN+rVV10": 0.03}}, {"quantity": "reverse barrier", "definition": "The energy of the saddle less that of the path's end.", "eV": {"r²SCAN+rVV10": 1.11, "CCSD(T) on a cluster": 1.27, "HSE06-D3(BJ)": 1.16, "rev-vdW-DF2": 1.1, "RPBE": 1.2, "ωB97M-V on a cluster": 1.33, "r²SCAN+rVV10 on a finer k-mesh": 1.11, "r²SCAN+rVV10 in VASP": 1.11}, "agreement": "The slab's 3 methods with dispersion span 0.06 eV, or 5% of r²SCAN+rVV10's value.", "zero_point_term_to_add_eV": {"r²SCAN+rVV10": -0.09}}, {"quantity": "largest rise", "definition": "Each method's own largest rise from one state to a later one, between the reactants and the products, among the states that it calculated. In r²SCAN+rVV10 it's from the path's end to the products apart.", "eV": {"r²SCAN+rVV10": 0.25, "CCSD(T) on a cluster": 0.3, "HSE06-D3(BJ)": 0.33, "rev-vdW-DF2": 0.26, "RPBE": 0.06, "ωB97M-V on a cluster": 0.31, "r²SCAN+rVV10 on a finer k-mesh": 0.25, "r²SCAN+rVV10 in VASP": 0.26}, "agreement": "The slab's 3 methods with dispersion span 0.08 eV, or 32% of r²SCAN+rVV10's value.", "zero_point_term_to_add_eV": {"r²SCAN+rVV10": -0.02}}, {"quantity": "adsorption energy", "definition": "The energy of intermediate 1 less that of the reactants apart. It's negative where the gas binds, before it reacts. Only places near the reacting sites were searched.", "eV": {"r²SCAN+rVV10": -0.15, "CCSD(T) on a cluster": -0.13, "HSE06-D3(BJ)": -0.19, "rev-vdW-DF2": -0.2, "RPBE": 0.06, "ωB97M-V on a cluster": -0.14, "r²SCAN+rVV10 on a finer k-mesh": -0.15, "r²SCAN+rVV10 in VASP": -0.16}, "agreement": "The slab's 3 methods with dispersion agree on the sign, and span 0.05 eV, or 33% of r²SCAN+rVV10's value. RPBE, without dispersion, has the opposite sign to r²SCAN+rVV10.", "zero_point_term_to_add_eV": {"r²SCAN+rVV10": 0.03}}, {"quantity": "reaction energy", "definition": "The energy of the products apart less that of the reactants apart. It's negative where the step releases energy. The surface after was relaxed from this path's end, and may not be in its lowest form.", "eV": {"r²SCAN+rVV10": -1.01, "CCSD(T) on a cluster": -1.08, "HSE06-D3(BJ)": -1.01, "rev-vdW-DF2": -1.05, "RPBE": -1.25, "ωB97M-V on a cluster": -1.15, "r²SCAN+rVV10 on a finer k-mesh": -1.01, "r²SCAN+rVV10 in VASP": -1.02}, "agreement": "The slab's 3 methods with dispersion agree on the sign, and span 0.04 eV, or 4% of r²SCAN+rVV10's value. RPBE, without dispersion, has the same sign as r²SCAN+rVV10.", "zero_point_term_to_add_eV": {"r²SCAN+rVV10": 0.1}}, {"quantity": "reaction energy before anything leaves", "definition": "The energy of the path's end less that of the reactants apart.", "eV": {"r²SCAN+rVV10": -1.26, "CCSD(T) on a cluster": -1.38, "HSE06-D3(BJ)": -1.35, "rev-vdW-DF2": -1.32, "RPBE": -1.14, "ωB97M-V on a cluster": -1.46, "r²SCAN+rVV10 on a finer k-mesh": -1.26, "r²SCAN+rVV10 in VASP": -1.27}, "agreement": "The slab's 3 methods with dispersion agree on the sign, and span 0.09 eV, or 7% of r²SCAN+rVV10's value. RPBE, without dispersion, has the same sign as r²SCAN+rVV10.", "zero_point_term_to_add_eV": {"r²SCAN+rVV10": 0.12}}, {"quantity": "desorption energy of what leaves", "definition": "The energy of the products apart less that of the path's end. It includes the surface's relaxation afterwards, and no barrier to it was searched for.", "eV": {"r²SCAN+rVV10": 0.25, "CCSD(T) on a cluster": 0.3, "HSE06-D3(BJ)": 0.33, "rev-vdW-DF2": 0.26, "RPBE": -0.1, "ωB97M-V on a cluster": 0.31, "r²SCAN+rVV10 on a finer k-mesh": 0.25, "r²SCAN+rVV10 in VASP": 0.26}, "agreement": "The slab's 3 methods with dispersion agree on the sign, and span 0.08 eV, or 32% of r²SCAN+rVV10's value. RPBE, without dispersion, has the opposite sign to r²SCAN+rVV10.", "zero_point_term_to_add_eV": {"r²SCAN+rVV10": -0.02}}], "rate_constants": {"about": "log₁₀ of rates in s⁻¹ over one saddle at one site, by harmonic transition-state theory. Each takes its method's energies, and r²SCAN+rVV10's quantum vibrations of the atoms that the zero-point terms cover, with those under 50 cm⁻¹ raised to that. The spread is that of the methods with dispersion. It isn't the whole error, since tunnelling, other paths, anharmonic motion and the other atoms' entropy are left out. None is given where a barrier is too low for the theory, or from a molecule that the method binds by under 3kT. They haven't been checked against measurements, and aren't rates of growth or etching.", "tables": [{"of": "From the gas over the saddle. It's for a free site and an ideal gas at 1 Torr, and holds while adsorbed molecules mostly desorb again. None is given where they would mostly fill the site.", "rates": [{"celsius": 400, "log10_per_second": {"r²SCAN+rVV10": 4.4, "CCSD(T) on a cluster": 4.0, "HSE06-D3(BJ)": 4.6, "rev-vdW-DF2": 4.9, "RPBE": 2.8, "ωB97M-V on a cluster": 4.2}, "spread_in_decades": 0.9}, {"celsius": 600, "log10_per_second": {"r²SCAN+rVV10": 4.4, "CCSD(T) on a cluster": 4.1, "HSE06-D3(BJ)": 4.6, "rev-vdW-DF2": 4.7, "RPBE": 3.1, "ωB97M-V on a cluster": 4.2}, "spread_in_decades": 0.6}, {"celsius": 800, "log10_per_second": {"r²SCAN+rVV10": 4.4, "CCSD(T) on a cluster": 4.1, "HSE06-D3(BJ)": 4.5, "rev-vdW-DF2": 4.7, "RPBE": 3.4, "ωB97M-V on a cluster": 4.2}, "spread_in_decades": 0.6}, {"celsius": 1000, "log10_per_second": {"r²SCAN+rVV10": 4.4, "CCSD(T) on a cluster": 4.2, "HSE06-D3(BJ)": 4.5, "rev-vdW-DF2": 4.7, "RPBE": 3.6, "ωB97M-V on a cluster": 4.3}, "spread_in_decades": 0.5}]}, {"of": "Backwards from the path's end over the saddle. The molecule can desorb instead, so this doesn't rank gases by how readily they react.", "rates": [{"celsius": 400, "log10_per_second": {"r²SCAN+rVV10": 5.2, "CCSD(T) on a cluster": 4.0, "HSE06-D3(BJ)": 4.9, "rev-vdW-DF2": 5.3, "RPBE": null, "ωB97M-V on a cluster": 3.5}, "spread_in_decades": 1.8}, {"celsius": 600, "log10_per_second": {"r²SCAN+rVV10": 7.1, "CCSD(T) on a cluster": 6.1, "HSE06-D3(BJ)": 6.8, "rev-vdW-DF2": 7.1, "RPBE": null, "ωB97M-V on a cluster": 5.8}, "spread_in_decades": 1.3}, {"celsius": 800, "log10_per_second": {"r²SCAN+rVV10": null, "CCSD(T) on a cluster": 7.5, "HSE06-D3(BJ)": 8.0, "rev-vdW-DF2": null, "RPBE": null, "ωB97M-V on a cluster": 7.2}}]}]}, "notes": ["Where two minima follow each other on the path, the saddle between them wasn't located. They can differ in conformation or in bonding.", "In the potential, 6 of the 21 paths that were found reached the product with no saddle."], "states": {"about": "All of these are r²SCAN+rVV10's, unless a key names another method. An atom's number is its place in the cell, and a bonded neighbour is any atom within about 1.3 times the sum of the covalent radii, which at a saddle can be a mere contact. Energies count from the surface before the step, with any arriving gas far away. An imaginary wavenumber is from DFT's curvature along a direction that the optimiser's model gave, so its size is a lower limit. Stiff vibrations are the harmonic ones above 1300 cm⁻¹, of the atoms around the reacting bonds alone. Bader's charges are left out where their basins were doubtful, and on a slab with covalent bonds between like atoms, where their signs can mislead. Löwdin's are on another scale, and are too positive by the electrons that their orbitals miss, as their mean shows. Atoms' moments are Hirshfeld's. A slab's gap and edges are those of the whole thin slab at its k-points, surface states and underside included, so they aren't the material's own. Those points omit Γ, so they can overstate even the slab's gap, and serve only to compare states. Where a molecule has no bound empty level, its LUMO is a state of its box. The dipole is the whole cell's, and is positive where its positive end is on top.", "in_order": [{"state": "the surface before the step", "is": "a minimum", "lengths_Å": {"Ge11–Cl159": 2.16}, "bonded_neighbours_Å": {"Ge11": "Cl159 2.16, Si23 2.40, Si27 2.40, Ge12 2.50", "Cl159": "Ge11 2.16"}, "loewdin_charges_e": {"Ge11": 0.28, "Cl159": -0.21, "mean of all atoms": 0.04}, "gap_eV": {"r²SCAN+rVV10": 1.85, "HSE06-D3(BJ)": 2.32}, "band_edges_from_the_vacuum_eV": {"r²SCAN+rVV10": {"highest_filled": -6.45, "lowest_empty": -4.6}, "HSE06-D3(BJ)": {"highest_filled": -6.78, "lowest_empty": -4.47}}, "dipole_e_Å": -1.29}, {"state": "the arriving gas", "is": "a molecule of SiH₃", "stiff_vibrations_per_cm": [2203, 2240, 2241], "bonded_neighbours_Å": {"Si161": "H164 1.48, H162 1.48, H163 1.48"}, "loewdin_charges_e": {"Si161": 0.39, "mean of all atoms": 0.05}, "moments_muB": {"molecule": 1.0, "Si161": 0.86}, "homo_lumo_gap_eV": {"r²SCAN+rVV10": 2.72, "HSE06-D3(BJ)": 3.07}}, {"state": "the path's start", "is": "a minimum", "energy_eV": -0.13, "lengths_Å": {"Si161–Cl159": 3.63, "Ge11–Cl159": 2.16}}, {"state": "intermediate 1", "is": "a minimum", "energy_eV": -0.15, "lengths_Å": {"Si161–Cl159": 3.16, "Ge11–Cl159": 2.19}, "stiff_vibrations_per_cm": [2206, 2242, 2250], "bonded_neighbours_Å": {"Ge11": "Cl159 2.19, Si27 2.39, Si23 2.39, Ge12 2.50", "Cl159": "Ge11 2.19", "Si161": "H162 1.48, H164 1.48, H163 1.48"}, "loewdin_charges_e": {"Ge11": 0.25, "Cl159": -0.21, "Si161": 0.41, "mean of all atoms": 0.04}, "moments_muB": {"cell": 1.0, "Si161": 0.71}, "gap_eV": {"r²SCAN+rVV10": 0.94, "HSE06-D3(BJ)": 1.29}, "dipole_e_Å": -1.21}, {"state": "the saddle", "is": "a saddle", "energy_eV": -0.15, "lengths_Å": {"Si161–Cl159": 3.04, "Ge11–Cl159": 2.2}, "angles_deg": {"Ge11–Cl159–Si161": 162}, "imaginary_wavenumber_per_cm": 62, "stiff_vibrations_per_cm": [2206, 2244, 2255], "bonded_neighbours_Å": {"Ge11": "Cl159 2.20, Si27 2.39, Si23 2.40, Ge12 2.50", "Cl159": "Ge11 2.20", "Si161": "H162 1.48, H164 1.48, H163 1.48"}, "loewdin_charges_e": {"Ge11": 0.23, "Cl159": -0.21, "Si161": 0.43, "mean of all atoms": 0.04}, "moments_muB": {"cell": 1.0, "Si161": 0.67}, "gap_eV": {"r²SCAN+rVV10": 0.91, "HSE06-D3(BJ)": 1.22}, "dipole_e_Å": -1.17}, {"state": "the path's end", "is": "a minimum", "energy_eV": -1.26, "lengths_Å": {"Si161–Cl159": 2.06, "Ge11–Cl159": 3.42}, "stiff_vibrations_per_cm": [2248, 2258, 2267], "bonded_neighbours_Å": {"Ge11": "Si27 2.40, Si23 2.40, Ge12 2.51", "Cl159": "Si161 2.06", "Si161": "H162 1.48, H164 1.48, H163 1.48, Cl159 2.06"}, "loewdin_charges_e": {"Ge11": 0.03, "Cl159": -0.24, "Si161": 0.78, "mean of all atoms": 0.04}, "moments_muB": {"cell": 1.0, "Ge11": 0.51}, "gap_eV": {"r²SCAN+rVV10": 0.95, "HSE06-D3(BJ)": 1.31}, "dipole_e_Å": -1.01}, {"state": "the surface after the step", "is": "a minimum", "bonded_neighbours_Å": {"Ge11": "Si23 2.40, Si27 2.40, Ge12 2.51"}, "loewdin_charges_e": {"Ge11": 0.03, "mean of all atoms": 0.04}, "moments_muB": {"cell": 1.0, "Ge11": 0.55}, "gap_eV": {"r²SCAN+rVV10": 1.01, "HSE06-D3(BJ)": 1.38}, "band_edges_from_the_vacuum_eV": {"r²SCAN+rVV10": {"highest_filled": -6.18, "lowest_empty": -5.18}, "HSE06-D3(BJ)": {"highest_filled": -6.43, "lowest_empty": -5.05}}, "dipole_e_Å": -1.2}, {"state": "the leaving gas", "is": "a molecule of SiH₃Cl", "lengths_Å": {"Si161–Cl159": 2.05}, "stiff_vibrations_per_cm": [2247, 2256, 2257], "bonded_neighbours_Å": {"Cl159": "Si161 2.05", "Si161": "H164 1.48, H162 1.48, H163 1.48, Cl159 2.05"}, "loewdin_charges_e": {"Cl159": -0.26, "Si161": 0.8, "mean of all atoms": 0.06}, "homo_lumo_gap_eV": {"r²SCAN+rVV10": 7.31, "HSE06-D3(BJ)": 7.87}}]}, "structures": {"about": "Positions in Å of the reacting groups and the atoms that hold them, with the vacuum along +z. The slab is periodic in its plane, so two bonded atoms may be printed a cell apart. The minima and saddles are r²SCAN+rVV10's.", "the path's start": "Ge11 8.35 7.69 14.99; Ge12 10.86 7.69 15.00; Si23 7.77 5.72 13.76; Si27 7.77 9.65 13.76; Cl159 7.62 7.70 17.03; Si161 8.94 9.30 20.01; H162 9.91 9.98 19.11; H163 8.19 10.28 20.83; H164 9.60 8.27 20.85", "the saddle": "Ge11 8.35 7.69 15.01; Ge12 10.85 7.69 15.00; Si23 7.76 5.73 13.76; Si27 7.77 9.65 13.76; Cl159 7.54 7.73 17.05; Si161 6.14 8.64 19.60; H162 5.74 9.92 18.97; H163 4.98 7.91 20.17; H164 7.23 8.82 20.58", "the path's end": "Ge11 8.32 7.69 15.06; Ge12 10.83 7.69 15.00; Si23 7.77 5.75 13.77; Si27 7.77 9.63 13.76; Cl159 7.72 7.47 18.42; Si161 6.40 8.62 19.52; H162 5.86 9.68 18.65; H163 5.32 7.73 19.99; H164 7.15 9.20 20.66"}, "notes_on_the_results": {"doubts": ["One of the potential's lowest adsorbed complexes reacted as DFT relaxed it, by this step or another, so there may be a way with no barrier, or a deeper well before the saddle."]}, "run_times": ["relaxations with the learned potential PET-MAD and D3(BJ) (160 atoms): 29 s on 8 vCPUs (AMD EPYC).", "search for the step's paths with the learned potential PET-MAD and D3(BJ) (164 atoms): 1,682 s on 16 vCPUs (AMD EPYC).", "r²SCAN+rVV10 relaxation in our DFT code, with the learned potential PET-MAD choosing the steps, 5 runs (159 to 164 atoms): 83 to 892 s each on 16 vCPUs (AMD EPYC, Intel Xeon 6975P-C).", "r²SCAN+rVV10 single point in our DFT code, with a search for lower electronic states, 9 runs (159 to 164 atoms): 177 to 934 s each on 16 vCPUs (AMD EPYC, Intel Xeon, Intel Xeon 6975P-C).", "r²SCAN+rVV10 relaxation of a molecule in our DFT code, with the learned potential PET-MAD choosing the steps, 2 runs (4 to 5 atoms): 16 to 36 s each on 8 vCPUs (AMD EPYC).", "r²SCAN+rVV10 single point of a molecule in our DFT code, with a search for lower electronic states, 4 runs (4 to 5 atoms): 18 to 61 s each on 8 vCPUs (AMD EPYC, Intel Xeon).", "r²SCAN+rVV10 search for saddles and their ends in our DFT code, with the learned potential PET-MAD choosing the steps (164 atoms): 9,812 s on 16 vCPUs (AMD EPYC).", "rev-vdW-DF2 single point of a molecule in our DFT code, with a search for lower electronic states, 2 runs (4 to 5 atoms): 13 to 20 s each on 8 vCPUs (AMD EPYC, Intel Xeon).", "RPBE single point of a molecule in our DFT code, with a search for lower electronic states, 2 runs (4 to 5 atoms): 8 to 10 s each on 8 vCPUs (AMD EPYC, Intel Xeon).", "HSE06-D3(BJ) single point of a molecule in our DFT code, with a search for lower electronic states, 2 runs (4 to 5 atoms): 10 to 19 s each on 8 vCPUs (AMD EPYC, Intel Xeon).", "rev-vdW-DF2 single point in our DFT code, with a search for lower electronic states (160 atoms): 136 s on 16 vCPUs (AMD EPYC).", "RPBE single point in our DFT code, with a search for lower electronic states (160 atoms): 98 s on 16 vCPUs (AMD EPYC).", "HSE06-D3(BJ) single point in our DFT code, with a search for lower electronic states (160 atoms): 29 s on one H200.", "r²SCAN+rVV10 single point in our DFT code, with a search for lower electronic states (160 atoms): 811 s on 32 vCPUs (Intel Xeon).", "rev-vdW-DF2 single points on 4 structures in our DFT code, with a search for lower electronic states (164 atoms): 1,033 s on 16 vCPUs (Intel Xeon 6975P-C).", "RPBE single points on 4 structures in our DFT code, with a search for lower electronic states (164 atoms): 1,783 s on 16 vCPUs (Intel Xeon).", "HSE06-D3(BJ) single points on 4 structures in our DFT code, with a search for lower electronic states (164 atoms): 2,915 s on 16 vCPUs (AMD EPYC).", "r²SCAN+rVV10 single points on 4 structures in our DFT code, with a search for lower electronic states (164 atoms): 2,863 s on 60 vCPUs (Intel Xeon).", "r²SCAN+rVV10 force constants by finite differences in our DFT code, 5 runs (159 to 164 atoms): 614 to 3,814 s each on 16 vCPUs (AMD EPYC, Intel Xeon).", "r²SCAN+rVV10 force constants by finite differences in our DFT code, 2 runs (4 to 5 atoms): 85 to 109 s each on 8 vCPUs (AMD EPYC, Intel Xeon).", "single points of a molecule or a capped cluster in HSE06-D3(BJ), ωB97M-V, r²SCAN+rVV10, in a triple-zeta basis, in our DFT code, 7 runs (4 to 18 atoms): 4 to 31 s each on 8 vCPUs (AMD EPYC, AMD EPYC 9755).", "CCSD(T) of a molecule or a capped cluster in a triple-zeta basis, with MP2 in a quadruple-zeta one, in our DFT code, 5 runs (13 to 18 atoms): 52 to 484 s each on 16 vCPUs (AMD EPYC, Intel Xeon, Intel Xeon 6975P-C).", "CCSD(T) of a molecule or a capped cluster in a triple-zeta basis, with MP2 in a quadruple-zeta one, in our DFT code, 2 runs (4 to 5 atoms): 4 to 6 s each on 8 vCPUs (AMD EPYC, AMD EPYC 9755)."]}